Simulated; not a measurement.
{"formula": "CaMgSi2O6", "space_group": "C2/c", "property": "dielectric response", "method": {"name": "r²SCAN perturbation theory, at 0 K", "program": "dft", "known_error": "In our tests against measurements, in r²SCAN, electronic permittivities of main-group and closed-shell compounds were typically 4% too high (65 crystals), and static ones under 20 were 4% off (85, mostly measured at room temperature)."}, "notes": ["The indices and the reflectance, at normal incidence, hold well below the gap and above the vibrations, and the polarisability is by Clausius and Mossotti's relation. A single permittivity is a mean over directions, and the single index and the reflectance follow from the mean electronic permittivity. The principal indices are listed lowest first, and the birefringence is their spread.", "Tensors have x along a and y in the plane of a and b, and a Born tensor is that of the atom at its site's listed position, with a row for each direction of the field. An element's sites are numbered in the structure's order.", "The listed frequencies are harmonic, at Γ and transverse, with each degenerate set given once. Stability away from Γ wasn't calculated.", "The remaining notes are on the crystal's structure and ground state.", "The gap in r²SCAN is typically 20 to 30% too narrow, by our tests."], "caution": "The crystal's structure or ground state is in some doubt; see the notes after the results.", "structure": {"cell": {"a": 9.759, "b": 8.907, "c": 5.26, "beta": 105.99}, "sites": [["Ca", "4e", 0, 0.1993, 0.25], ["Mg", "4e", 0, 0.5913, 0.25], ["Si", "8f", 0.2136, 0.0935, 0.7691], ["O", "8f", 0.1156, 0.4123, 0.1425], ["O", "8f", 0.1382, 0.2505, 0.6799], ["O", "8f", 0.1494, 0.0174, 0.0028]], "relaxed_in": "r²SCAN", "starting_structure": "a measured one from the Crystallography Open Database"}, "values": {"static_permittivity": 8.06, "electronic_permittivity": 2.85, "ionic_permittivity": 5.2, "refractive_index": 1.69, "principal_refractive_indices": [1.673, 1.683, 1.71], "birefringence": 0.037, "reflectance_below_the_gap": 0.066, "electronic_polarisability_Å3_per_formula_unit": 10.0, "static_permittivity_tensor": [[9.16, 0, -0.72], [0, 7.3, 0], [-0.72, 0, 7.71]], "electronic_permittivity_tensor": [[2.82, 0, 0.05], [0, 2.83, 0], [0.05, 0, 2.9]], "born_charges_e": [{"site": "Ca", "mean": 2.43, "tensor": [[2.4, 0, 0.17], [0, 2.37, 0], [0.15, 0, 2.52]]}, {"site": "Mg", "mean": 2.14, "tensor": [[2.19, 0, 0.08], [0, 2.19, 0], [0.06, 0, 2.05]]}, {"site": "Si", "mean": 3.17, "tensor": [[3.01, -0.16, -0.05], [0.14, 3.07, -0.04], [-0.03, -0.05, 3.42]]}, {"site": "O1", "mean": -1.79, "tensor": [[-2.15, 0.02, -0.18], [-0.12, -1.62, -0.02], [-0.19, 0.02, -1.6]]}, {"site": "O2", "mean": -1.78, "tensor": [[-1.61, 0.32, -0.17], [0.31, -1.96, 0.12], [-0.17, 0.04, -1.78]]}, {"site": "O3", "mean": -1.88, "tensor": [[-1.55, -0.2, 0.27], [-0.18, -1.78, 0.56], [0.28, 0.62, -2.32]]}], "infrared_active_frequencies_cm-1": [136, 171, 217, 234, 269, 289, 304, 307, 323, 344, 367, 378, 411, 429, 448, 473, 499, 512, 513, 628, 675, 861, 911, 961, 962, 1054, 1069], "permittivity_that_each_adds": [1.12, 0.02, 0.41, 0.26, 0.01, 0.28, 0.39, 0.01, 0.25, 0.1, 0.02, 0.29, 0.08, 0.0, 0.81, 0.34, 0.08, 0.06, 0.0, 0.04, 0.01, 0.22, 0.06, 0.06, 0.13, 0.09, 0.06], "other_optical_frequencies_cm-1": [114, 139, 164, 182, 194, 230, 235, 254, 304, 313, 327, 327, 357, 363, 369, 392, 394, 466, 506, 514, 530, 555, 662, 710, 863, 911, 973, 1011, 1045, 1050], "highest_polar_longitudinal_frequency_cm-1": 1136}, "measured": ["The measured static permittivity is 7.31, along b, by capacitance measurement, on a single crystal (Shannon et al., Physics and Chemistry of Minerals, 1992). In this crystal's measurements the axes have been renamed where needed, so that a, b and c should be those of about 9.74, 8.92 and 5.25 Å. The papers and the calculated cell may name them otherwise.", "A static permittivity can change greatly with temperature where a phonon is soft.", "Measured: highest zone-centre phonon 1074 cm⁻¹ (powder, FTIR absorption peak).", "Measured: refractive index 1.67 (diopside, at 589 nm, single value).", "Measured: refractive index 1.67 (diopside, at 589 nm, single listed index).", "Measured: refractive index 1.695 (powder, white light).", "Measured: size of the birefringence 0.03 (diopside, single crystal, at 589 nm, natural mineral, gamma minus alpha).", "Measured: size of the birefringence 0.03 (diopside, at 589 nm).", "Measured: static permittivity 8.3 (monoclinic C2/c, ceramic, at 8-12 GHz, corrected for porosity).", "Measured: static permittivity 10 (diopside)."], "ground_state": {"method": "r²SCAN", "program": "dft", "energy_above_hull_meV_per_atom": 0, "magnetic_order": "none"}, "notes_on_the_results": {"notes": ["Of the 5.20 that the ions add to the mean permittivity, 1.12 comes from the vibration at 136 cm⁻¹ (kinetic energy 60% Ca and 29% O) and 0.81 from that at 448 cm⁻¹ (64% O, 26% Si and 11% Mg). The polar vibrations' mean frequency, weighted by what each adds and taken over inverse squares, is 234 cm⁻¹.", "The lowest optical vibration's kinetic energy is 76% Ca, 12% Si and 11% O, and the highest one's 57% O and 43% Si.", "The structure's symmetry forbids piezoelectricity.", "The remaining notes are on the crystal's structure and ground state.", "Learned potentials relaxed some other structures of this formula and put them higher, and DFT didn't calculate them, so one may still be lower."]}, "run_times": {"this_property": ["r²SCAN DFPT Γ-point phonons, permittivity and Born charges with their ground state (20 atoms, 45 k-points): 2.4 min on 16 vCPUs (AMD EPYC)."]}}